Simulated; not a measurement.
{"formula": "Na2AuAs", "space_group": "Cmcm", "property": "band gap", "method": {"name": "HSE06, without phonons or spin–orbit coupling, but for the values that name the coupling", "program": "dft"}, "notes": ["HSE06's band edges were sought on its k-mesh, at points where the ground state's bands lie at or near their edges, and where its own levels pointed to a narrower gap. So a place that symmetry doesn't fix is usually taken from those bands, and is only rough.", "The change that spin–orbit coupling makes to the gap is from HSE06 made self-consistent with it.", "In our tests on 16 gaps under 4 eV, HSE06 with the coupling was 0.2 eV narrower than measured on average, and it can be 1 eV narrower in an ionic crystal.", "Coordinates of k are in the reciprocal axes of the conventional cell."], "structure": {"cell": {"a": 8.792, "b": 7.092, "c": 5.755}, "sites": [["Na", "8g", 0.1792, 0.3464, 0.25], ["Au", "4a", 0, 0, 0], ["As", "4c", 0, 0.71, 0.25]], "relaxed_in": "r²SCAN", "starting_structure": "a calculated one from the Materials Project"}, "values": {"band_gap_eV": 0.79, "gap_type": "indirect, but nearly direct", "valence_top_at": "near k = (0, 0.57, 0)", "conduction_bottom_at": "Γ", "least_direct_gap_eV": 0.81, "least_direct_gap_at": "zone-boundary point k = (1, 0, 0)", "band_gap_with_spin_orbit_eV": 0.68, "gap_type_with_spin_orbit": "indirect", "least_direct_gap_with_spin_orbit_eV": 0.71}, "ground_state": {"method": "r²SCAN", "program": "dft", "energy_above_hull_meV_per_atom": 0, "band_gap_eV": 0.58, "band_gap_with_spin_orbit_eV": 0.44, "magnetic_order": "none"}, "notes_on_the_results": {"on_the_method": {"known_error": "In our tests on 27 semiconductors to which it gave under 1 eV, HSE06 missed the measured gap by 0.2 eV on average."}}, "run_times": {"this_property": ["HSE06 single point with band energies, 2 runs (8 atoms): 14 s (3×3×3 k-mesh, bands at 2 k-points) and 27 s (105 k-points, bands at 3 k-points) on 16 vCPUs (AMD EPYC).", "HSE06+SOC single point with band energies (8 atoms, 3×3×3 k-mesh, bands at 2 k-points): 63 s on 16 vCPUs (AMD EPYC).", "Together these used 28 vCPU-minutes."]}}